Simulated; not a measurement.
{"formula": "Cr5B6", "space_group": "Cmmm", "property": "relaxed structure and formation energy", "method": {"name": "r²SCAN", "program": "dft", "known_error": "On magnetic metals in our tests, it missed measured formation enthalpies by 0.08 eV per atom and volumes by 2% on average. Its competing phases and elements may have used one too. Put on one zero, their energies agreed within 0.13 meV per atom in nine of ten, but about one magnetic run in fifty ended in another state."}, "notes": ["A learned potential took the relaxation's first steps, and DFT finished it. No distortion of lower symmetry was looked for, except any that an order of spins or orbitals brings, so the crystal may be unstable against one.", "The hull is built from a list of measured and predicted phases of these elements, in the same method. Most of those were relaxed by a learned potential and then loosely by DFT, which in a few left the potential's cell as it was.", "In our tests the cohesive energies of 22 transition metals missed by 0.4 eV per atom on average, and a compound carries its elements' errors in proportion.", "The states at the Fermi level are averaged over about 0.1 eV.", "A label such as Cr1 counts that element's sites, in the structure's order.", "Our list of phases has no other structure of this formula, so none was compared.", "r²SCAN puts the magnetic metals Cr, Fe and Co too low in energy beside many of their compounds, so one that has been made can seem unstable, most of all where that element is among its competing phases. In our tests, the formation energies of CoSb, Co₂P, Zr₂Co, HfCo₂, FeGe, FeSi and Cr₃Si lay about 0.1 to 0.2 eV per atom above measured ones, but those of Pt's alloys with Cr or Fe (CrPt₃, FePt, FePt₃ and Fe₃Pt) lay about as far below.", "r²SCAN can give a metal moments that are too large, or that the real one lacks, and can choose the wrong order."], "caution": "Some of these results are doubtful; see the notes after them.", "structure": {"cell": {"a": 2.924, "b": 20.716, "c": 2.948}, "sites": [["Cr", "2a", 0, 0, 0], ["Cr", "4i", 0, 0.3839, 0], ["Cr", "4j", 0, 0.1956, 0.5], ["B", "4i", 0, 0.2745, 0], ["B", "4j", 0, 0.0874, 0.5], ["B", "4j", 0, 0.4588, 0.5]], "relaxed_in": "r²SCAN", "before_relaxation": {"source": "a calculated one, made by putting other elements into a structure from the Materials Project or the Crystallography Open Database and relaxing it with the learned potential PET-OMat", "space_group": "Cmmm", "cell": {"a": 2.931, "b": 20.796, "c": 2.931}, "sites": [["Cr", "2a", 0, 0, 0], ["Cr", "4i", 0, 0.3841, 0], ["Cr", "4j", 0, 0.1958, 0.5], ["B", "4i", 0, 0.2744, 0], ["B", "4j", 0, 0.0874, 0.5], ["B", "4j", 0, 0.4586, 0.5]]}}, "values": {"formation_energy_eV_per_atom": -0.391, "energy_above_hull_meV_per_atom": 13, "cohesive_energy_eV_per_atom": 5.35, "band_gap_eV": 0.0, "states_at_fermi_level_per_eV_per_atom": 0.48, "unenhanced_sommerfeld_coefficient_mJ_per_K2_per_mol_of_atoms": 1.13, "density_g_per_cm3": 6.04, "volume_Å3_per_atom": 8.12, "magnetic_order": "antiferromagnetic", "kind_of_order_is_decided_in_this_method": true, "net_moment_μB_per_formula_unit": 0.0, "dimensions_of_bonding": 3, "is_polar": false, "nearest_neighbours_Å": {"B–B": 1.71, "Cr–B": 2.14}, "neighbours": {"Cr1": "12 B (8 at 2.24 and 4 at 2.33 Å) and 8 Cr (4 at 2.82, 2 at 2.92 and 2 at 2.95 Å)", "Cr2": "7 B (2 at 2.14, 4 at 2.16 and 1 at 2.27 Å) and 10 Cr at 2.65 to 2.95 Å", "Cr3": "7 B (4 at 2.17, 2 at 2.20 and 1 at 2.24 Å) and 10 Cr at 2.65 to 2.95 Å", "B1": "2 B at 1.78 Å (110° apart) and 7 Cr (4 at 2.17, 2 at 2.20 and 1 at 2.27 Å)", "B2": "2 B at 1.75 Å (114° apart) and 7 Cr (4 at 2.16, 1 at 2.24 and 2 at 2.33 Å)", "B3": "3 B (1 at 1.71 and 2 at 1.75 Å) and 6 Cr (2 at 2.14 and 4 at 2.24 Å)"}, "lowest_mixture_of_other_formulas": [{"formula": "CrB", "space_group": "I4_1/amd", "share_of_atoms": 0.727, "formation_energy_eV_per_atom": -0.424, "structure_is_from": "the Materials Project"}, {"formula": "CrB2", "space_group": "P6/mmm", "share_of_atoms": 0.273, "formation_energy_eV_per_atom": -0.351, "structure_is_from": "the Materials Project"}], "energy_above_that_mixture_meV_per_atom": 13}, "notes_on_the_results": {"notes": ["The formation energy is relative to antiferromagnetic bcc Cr and α-rhombohedral B.", "The relaxed crystal is itself among the listed phases, one built by analogy with a form of V₅B₆.", "In its magnetic order, a distortion strains the crystal by up to 0.3%, which is averaged out in the structure that is given."]}, "run_times": {"relaxation_and_ground_state": ["r²SCAN single point, 25 runs: from 6 s (11 atoms, 112 k-points, spin-polarised) to 2.3 min (22 atoms, 400 k-points, spin-polarised, light settings) on 4 vCPUs, summing to 14 min.", "r²SCAN single point, 2 runs (22 atoms, spin-polarised): 4 s (400 k-points, light settings) and 4 s (520 k-points) on one H100 GPU.", "r²SCAN single point, 8 runs (spin-polarised): from 8 s (11 atoms, 585 k-points, light settings) to 24 s (22 atoms, 400 k-points, light settings) on 16 vCPUs (AMD EPYC), summing to 1.8 min.", "r²SCAN relaxation, 6 runs (spin-polarised): from 16 s (11 atoms, 585 k-points, 6 steps) to 1.9 min (22 atoms, 240 k-points, 10 steps) on 16 vCPUs, summing to 4.5 min.", "r²SCAN single point, 3 runs (spin-polarised, light settings): from 3.0 min (22 atoms, 400 k-points) to 27 min (11 atoms, 640 k-points) on 4 vCPUs, summing to 36 min.", "r²SCAN single point, 2 runs (spin-polarised, light settings): 30 s (11 atoms, 585 k-points) and 2.7 min (22 atoms, 360 k-points) on one H100 GPU.", "r²SCAN single point, 4 runs (22 atoms, spin-polarised, light settings): from 82 s (400 k-points) to 3.7 min (360 k-points) on 16 vCPUs, summing to 9.1 min.", "r²SCAN single point, with its SCF unconverged (22 atoms, 360 k-points, spin-polarised, light settings): 6.3 min on 4 vCPUs (Intel Xeon 6975P-C).", "r²SCAN single point with band energies (22 atoms, 520 k-points, bands at 358 k-points, spin-polarised): 65 s on 16 vCPUs (Intel Xeon).", "Together these used 8.2 vCPU-hours and 3.3 min of an H100."]}}